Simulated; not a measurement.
{"formula": "Zr3PdO", "space_group": "Cmcm", "property": "plasma frequency and Fermi velocity", "method": {"name": "r²SCAN", "program": "The DFT code and BoltzTraP2 26.3.1", "known_error": "In our tests on 28 metals, its plasma frequencies missed the measured ones by 13% in the median and were mostly too high, most of all in the magnets Fe and FeSn, at 1.7 and 2.6 times the measured."}, "notes": ["BoltzTraP2 interpolated the bands from 238 irreducible k-points. The sums over the Fermi surface are at 300 K, without spin–orbit coupling. The plasma frequency is Drude's, unscreened. All electrons are taken to have one mean free path λ, which isn't calculated. Correlations that make electrons heavier are left out."], "structure": {"cell": {"a": 3.375, "b": 11.203, "c": 9.006}, "sites": [["Zr", "4c", 0, 0.0561, 0.25], ["Zr", "8f", 0, 0.3701, 0.0524], ["Pd", "4c", 0, 0.7569, 0.25], ["O", "4a", 0, 0, 0]], "relaxed_in": "r²SCAN", "starting_structure": "a calculated one from the Open Quantum Materials Database"}, "values": {"plasma_frequency_eV": 2.99, "rms_fermi_velocity_1e5_m_per_s": 3.4, "resistivity_times_mean_free_path_1e-16_ohm_m2": 19.9, "lowest_plasma_frequency_eV": 2.44, "highest_plasma_frequency_eV": 3.5, "resistivity_times_mean_free_path_along_best_axis_1e-16_ohm_m2": 15.7, "resistivity_times_mean_free_path_along_worst_axis_1e-16_ohm_m2": 27.1}, "ground_state": {"method": "r²SCAN", "program": "dft", "energy_above_hull_meV_per_atom": 0, "magnetic_order": "none"}, "notes_on_the_results": {"notes": ["The plasma frequency is 3.50 eV along a, 2.93 along c and 2.44 along b, with a root mean square of 2.99. On their own k-mesh, these sums have 0.50 states per eV and atom at the Fermi level.", "The resistivity times λ is 15.7 × 10⁻¹⁶ Ω m² along a, 19.9 along c and 27.1 along b, with a harmonic mean of 19.9."]}, "run_times": {"this_property": ["r²SCAN single point with band energies, 3 runs (10 atoms, 288 k-points): from 9 s (bands at 88 k-points) to 20 s (bands at 238 k-points) on 16 vCPUs, summing to 47 s.", "BoltzTraP2, band interpolation and Boltzmann transport, 2 runs (10 atoms, 8 bands): 4 s (88 irreducible k-points) and 4 s (238 irreducible k-points) on 4 vCPUs (AMD EPYC).", "Together these used 13 vCPU-minutes."]}}